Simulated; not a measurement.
{"formula": "InN", "space_group": "P6_3mc", "property": "a dopant's or impurity's charge states, levels and formation energy", "of": {"defect": "As on In's site"}, "series": ["Guests on In's site in InN (P6_3mc)", "As on In's site in different crystals"], "results": {"r²SCAN": {"method": {"name": "r²SCAN supercell at one k-point, searched from several starting structures in PBEsol, corrected for its size, and set against HSE06's band edges, with the energies of the states that are stable or nearly so from a larger supercell of 140 atoms at four k-points", "program": "VASP 6.6.1 for the supercells and the alignment of the band edges, and our DFT code for the host's permittivities, gap in HSE06 and competing phases, with our own scripts for the search, the relaxations and the size correction", "known_error": "As it's run here, against 16 measured levels of s and p elements on a site (12 in Si or Ge), this method was 0.09 eV off on average, or 7% of the gap (34% at worst), where guessing mid-gap is 31% off. That passed our mark. It gave no value for 2 more. For impurities of all sorts it missed our pass mark in Ge, since it lacked over a fifth of the levels and it often mistook the change from one guest to another: 29 levels were 24% of the gap off on average, and mostly too high. The tests of the method as it's run here weren't blind: the calculation, and our rules for which values count, were refined after results on those cases had been seen, though nothing was fitted to them. Formation energies were checked only for 8 interstitial 3d metals in Si, and were 0.43 eV (16%) from measured ones on average, and mostly too low.", "formation_energies": "They are VASP's, all raised by 0.01 eV, which is our DFT code's difference from it on single points at a charge of +2, each with its own elements. That is because VASP's PAW files here are lighter."}, "values": {"host_band_gap_in_HSE06_eV": 0.68, "stable_charges": [2, 1, 0], "further_charges_may_be_stable": true, "transition_levels": [{"charges": "+2/+1", "rests_on": "a hydrogen-like model with r²SCAN's band mass", "above_valence_band_eV": 0.66, "below_conduction_band_eV": 0.02, "kind": "shallow donor"}, {"charges": "+1/0", "rests_on": "a hydrogen-like model with r²SCAN's band mass", "above_valence_band_eV": 0.67, "below_conduction_band_eV": 0.01, "kind": "shallow donor"}], "formation_energy_with_fermi_level_at_valence_band_top_eV": {"+2": -0.83, "+1": -0.17, "0": 0.5}, "formation_energy_with_fermi_level_in_mid_gap_eV": -0.15, "growth_for_these_energies": {"chemical_potentials_from_elements_at_0_K_eV": {"As": -0.78, "In": 0.0}, "in_equilibrium_with": ["elemental In", "solid InAs from the Materials Project"]}}, "bader_charges": {"method": "Bader's partition of r²SCAN's density in our DFT code, on VASP's structures and spins, in units of e. They are usually much smaller than formal charges.", "by_the_cell's_charge": {"+2": {"guest": 2.14, "atom_that_it_replaces": 1.55, "nearest_neighbours": [{"element": "N", "count": 4, "mean_charge": -1.49, "in_the_perfect_crystal": -1.55}]}}}, "second_code": {"method": "Our DFT code repeated the stable states in r²SCAN as single points on VASP's structures and spins, with its own PAW files and its own energies of the elements. It then searched each for a lower electronic state, with the spin free and the atoms held. The structures, the band edges, any change in a larger supercell and any hydrogen-like estimate are taken from the first calculation, so those aren't checked.", "formation_energy_from_the_elements_in_mid_gap": {"VASP_eV": -0.94, "dft_eV": -0.93, "difference_as_percent": 1.6}, "search_by_charge": {"+2": "It found no state more than 0.05 eV lower."}}}, "HSE06": {"method": {"name": "HSE06 supercell at one k-point, with the atoms relaxed from where r²SCAN left them after a search in PBEsol, and corrected for its size, with r²SCAN's changes of energy in a larger supercell of 140 atoms at four k-points", "program": "Our DFT code, after the semilocal runs in VASP 6.6.1, with our own scripts for the search, the relaxations and the size correction", "known_error": "As it's run here, against 18 measured levels of s and p elements on a site (13 in Si or Ge), this method was 0.08 eV off on average, or 9% of the gap (36% at worst), and mostly too high, where guessing mid-gap is 32% off. That passed our mark. For impurities of all sorts it missed our pass mark in Ge, since it lacked over a fifth of the levels and it often mistook the change from one guest to another: 30 levels were 24% of the gap off on average, and mostly too high. The tests of the method as it's run here weren't blind: the calculation, and our rules for which values count, were refined after results on those cases had been seen, though nothing was fitted to them."}, "values": {"host_band_gap_eV": 0.68, "stable_charges": [2, 1, 0], "further_charges_may_be_stable": true, "transition_levels": [{"charges": "+2/+1", "rests_on": "a hydrogen-like model with r²SCAN's band mass", "above_valence_band_eV": 0.66, "below_conduction_band_eV": 0.02, "kind": "shallow donor"}, {"charges": "+1/0", "rests_on": "a hydrogen-like model with r²SCAN's band mass", "above_valence_band_eV": 0.68, "below_conduction_band_eV": 0.0, "kind": "shallow donor"}]}}, "DD-RSH-CAM": {"method": {"name": "DD-RSH-CAM supercell at one k-point, with the atoms relaxed from where r²SCAN left them after a search in PBEsol, and corrected for its size, with r²SCAN's changes of energy in a larger supercell of 140 atoms at four k-points", "program": "Our DFT code, after the semilocal runs in VASP 6.6.1, with our own scripts for the search, the relaxations and the size correction", "known_error": "As it's run here, against 16 measured levels of s and p elements on a site (13 in Si or Ge), this method was 0.10 eV off on average, or 10% of the gap (42% at worst), and mostly too high, where guessing mid-gap is 31% off. That passed our mark. It gave no value for 2 more. For impurities of all sorts it missed our pass mark in Ge, since it lacked over a fifth of the levels and it often mistook the change from one guest to another: 30 levels were 23% of the gap off on average, and mostly too high. The tests of the method as it's run here weren't blind: the calculation, and our rules for which values count, were refined after results on those cases had been seen, though nothing was fitted to them."}, "values": {"host_band_gap_eV": 0.68, "stable_charges": [2, 1, 0], "further_charges_may_be_stable": true, "transition_levels": [{"charges": "+2/+1", "rests_on": "a hydrogen-like model with r²SCAN's band mass", "above_valence_band_eV": 0.66, "below_conduction_band_eV": 0.02, "kind": "shallow donor"}, {"charges": "+1/0", "rests_on": "a hydrogen-like model with r²SCAN's band mass", "above_valence_band_eV": 0.68, "below_conduction_band_eV": 0.0, "kind": "shallow donor"}]}}}, "agreement": "The functionals r²SCAN, HSE06 and DD-RSH-CAM agree that this defect can turn positive (a donor level), and that it is stable at a charge of +2, +1 and 0. A level counts here however deep it is, and needn't dope the crystal. Further charges may be stable in each. Of the levels that can be compared, (+1/0) differs most: r²SCAN, HSE06 and DD-RSH-CAM make it shallow by the same hydrogen-like model, and differ by 1% of the gap. These results aren't independent: the hybrids start from r²SCAN's structures and spins, or from each other's, and try no other charge, and r²SCAN takes HSE06's band edges.", "formation_energy_from_the_elements_in_mid_gap": {"about": "The guest comes from its element at 0 K, and any atom that it replaces returns to its own, so no compound limits their chemical potentials. The Fermi level is in the middle of HSE06's gap, and each method has its own lowest charge there. The elements have r²SCAN's structures and magnetic orders in each method, but for weak moments and moves worth under 0.05 eV, and any change that r²SCAN found in a larger supercell is added in each. Unless it's noted otherwise, the r²SCAN and rev-vdW-DF2 values are VASP's, shifted by our DFT code's difference from it on single points in r²SCAN. The HSE06 value comes from the same code and supercells as its levels, with no dispersion forces. The rev-vdW-DF2 value comes from single points in VASP on r²SCAN's structures and spins, at each charge within 0.5 eV of the lowest in r²SCAN. HSE06's and rev-vdW-DF2's formation energies haven't been checked against measurements.", "r²SCAN": {"program": "VASP, shifted towards our DFT code", "charge": 2, "energy_eV": -0.93}, "HSE06": {"program": "our DFT code", "charge": 2, "energy_eV": -1.07, "by_charge_with_fermi_level_at_valence_band_top_eV": {"+2": -1.75}}, "rev-vdW-DF2": {"program": "VASP, shifted towards our DFT code", "charge": 2, "energy_eV": -1.08}, "agreement": {"on_the_sign": "they agree", "spread_eV": 0.15, "spread_as_percent_of_the_mean_size": 15}}, "explaining_quantities": {"about": "These are for the first supercell, and the charges that came out stable, except those whose energy is only an estimate. Each functional relaxes from the last one's structure, and stops once it's predicted to gain under 8 meV more (16 in r²SCAN, after its first step), so distances may be a few hundredths of an Å off its own minimum, or still the last one's. One k-point can split bonds that should be equal, by as much as 6% for a soft centre in a narrow gap, and so a splitting of that size doesn't show a real distortion. A guest's move off its site may be false too. Orbitals are Kohn–Sham ones at the supercell's one k-point, which misses the band edges, and count from that functional's own valence-band top with no correction for the cell's charge, so they aren't transition levels. The nearest atoms needn't all be bonded.", "host_band_edges_on_r²SCAN's_structure_with_the_mean_potentials_aligned": {"r²SCAN": {"valence_band_top_eV": 0.0, "conduction_band_bottom_eV": 0.08}, "HSE06": {"valence_band_top_eV": -0.49, "conduction_band_bottom_eV": 0.19}}, "host_static_permittivity_in_HSE06_principal_values": [12.0, 12.0, 13.5], "r²SCAN": {"moments_and_shares": "within VASP's atomic spheres", "nearest_atoms_of_the_replaced_atom_Å": {"N": [2.16, 2.16, 2.16, 2.17]}, "by_charge": {"+2": {"nearest_atoms_Å": {"N": [1.86, 1.86, 1.86, 1.87]}, "guest_off_its_site_Å": 0.01, "largest_move_of_a_host_atom_Å": 0.31, "the_cell's_moment_μB": 0, "highest_filled_orbital": {"eV": -0.2, "percent_on_the_guest": 0}, "lowest_empty_orbital": {"eV": 1.18, "percent_on_the_guest": 2}}}}, "HSE06": {"moments_and_shares": "Hirshfeld's and Voronoi's, in our DFT code", "nearest_atoms_of_the_replaced_atom_Å": {"N": [2.16, 2.16, 2.16, 2.17]}, "by_charge": {"+2": {"no_atom_moved_in_this_functional": true, "nearest_atoms_Å": {"N": [1.86, 1.86, 1.86, 1.87]}, "guest_off_its_site_Å": 0.01, "largest_move_of_a_host_atom_Å": 0.31, "the_cell's_moment_μB": 0, "highest_filled_orbital": {"eV": -0.25, "percent_on_the_guest": 0}, "lowest_empty_orbital": {"eV": 1.8, "percent_on_the_guest": 1}}}}, "DD-RSH-CAM": {"moments_and_shares": "Hirshfeld's and Voronoi's, in our DFT code", "nearest_atoms_of_the_replaced_atom_Å": {"N": [2.16, 2.16, 2.16, 2.17]}, "by_charge": {"+2": {"nearest_atoms_Å": {"N": [1.85, 1.85, 1.86, 1.86]}, "guest_off_its_site_Å": 0.01, "largest_move_of_a_host_atom_Å": 0.31, "the_cell's_moment_μB": 0, "highest_filled_orbital": {"eV": -0.27, "percent_on_the_guest": 0}, "lowest_empty_orbital": {"eV": 1.98, "percent_on_the_guest": 1}}}}}, "structure": {"host": {"relaxed_in": "r²SCAN", "relaxed_by": "our DFT code", "cell": {"a": 3.547, "c": 5.722}, "sites": [["In", "2b", "1/3", "2/3", 0], ["N", "2b", "1/3", "2/3", 0.3794]], "starting_structure": "a measured one from the Crystallography Open Database"}, "defect_in_r²SCAN": {"supercell_vectors_Å": [[10.642, 0.0, 0.0], [5.321, 9.217, 0.0], [0.0, 0.0, 11.444]], "the_16_nearest_atoms_from_the_guest_by_charge_Å": {"+2": [["N", 0.0, 0.0, 1.86], ["N", 0.01, 1.76, -0.6], ["N", 1.53, -0.88, -0.6], ["N", -1.53, -0.89, -0.61], ["In", 0.0, 2.06, 2.81], ["In", 1.79, -1.04, 2.81], ["In", -1.79, -1.04, 2.81], ["In", 0.0, 2.0, -2.88], ["In", 1.74, -1.01, -2.88], ["In", -1.74, -1.01, -2.88], ["In", -3.54, 0.04, 0.0], ["In", -1.74, -3.09, 0.0], ["In", -1.8, 3.06, 0.0], ["In", 1.75, -3.09, 0.0], ["In", 3.55, 0.04, 0.0], ["In", 1.81, 3.05, 0.0]]}}}, "notes": {"on all the methods": ["Charges from +2 to 0 were calculated, in a supercell of 72 atoms whose images lie 10.6 Å apart. There, at one mean-value k-point, away from Γ, VASP relaxed 14 defect structures with PBEsol, and then, with r²SCAN, the best at each charge that the defect held. A relaxation stops, often at its first step in the second functional, once it is predicted to gain under 4 meV more in the first or 8 meV in the second (16 after its first step), and that gain is counted. One that runs out of steps may have up to 50 meV left. The size correction (after Kumagai and Oba) uses a static permittivity of 12.0 to 13.5 by axis, from our DFT code's perturbation theory with HSE06. That permittivity may not be converged. Of the structures in PBEsol, 4 began from random distortions, at a charge of +2. Where PBEsol left other forms near the best there, the lowest few were relaxed in r²SCAN too. That stage found no clearly lower state that is counted.", "No run was made at a negative charge, since the search stops where PBEsol shows no level of the defect's own for more electrons, so such a state isn't ruled out.", "With so narrow a gap in r²SCAN the bands are far from parabolic, so the band mass is rough, and so is a shallow level's depth.", "Only the nearest neighbours are listed, so longer bonds may be left out.", "Every value leaves out spin–orbit coupling.", "The host was relaxed with its symmetry kept. On a coarser k-mesh that both codes took, VASP's gap with the supercell's PAW files differs from our DFT code's in HSE06 by −0.010 eV (−1.4%), and in DD-RSH-CAM by +0.002 eV (+0.3%).", "DD-RSH-CAM's share of exact exchange comes from the electronic permittivity in HSE06, since r²SCAN nearly closes the gap, and wasn't made self-consistent. Fitted to the screening in the random-phase approximation on r²SCAN's bands, its inverse range is 1.35 Å⁻¹.", "The search can still miss a lower structure. In 91 settled defects of a random sample, twelve further random starting structures at each charge that they held lowered the least energy at some Fermi level by over 0.1 eV in 11, in r²SCAN's first supercell. The median of those falls was 0.4 eV (17% of the gap), and the largest 1.9 eV. Counting unstable charges too, 27 of 424 states fell by over 0.1 eV. This record's values include no such further random structures.", "To scale any error here, 0.1 eV is 15% of this crystal's gap in HSE06. The tests and other runs of ours that the methods' notes cite mostly used earlier builds of the programs."], "on r²SCAN": ["Aligned by the mean electrostatic potential, HSE06's valence-band top lies 0.49 eV below r²SCAN's, and its conduction-band bottom 0.11 eV above r²SCAN's, whose gap is 0.08 eV with the supercell's settings. Unless it is said below, a deep level stays put while those edges move, so its depth changes by that edge's shift.", "With r²SCAN, VASP also relaxed the states that are stable or nearly so in a larger supercell, of 140 atoms whose images lie 13.6 Å apart, and corrected them likewise. That changed their energies by −0.17 eV at +2. In that cell they and the perfect crystal were last relaxed with four k-points in place of one, which by itself changed their energies by up to 0.01 eV. The results include those changes, while the structures are the first cell's. Any other charge takes the change of the nearest one that was repeated. Counting from the valence-band top, the first cell alone gave (+2/+1) shallow, about 0.021 eV from the conduction-band bottom by a hydrogen-like model; (+1/0) shallow, under 0.01 eV from the conduction-band bottom by a hydrogen-like model. A still larger cell might move the formation energy by up to as much again, either way.", "The level (+2/+1) is shallow: no deeper state of its electron was found by a search that began in PBEsol, and a hydrogen-like model with a calculated band mass of 0.062 free-electron masses binds it by roughly 0.021 eV. The level (+1/0) is shallow: no deeper state of its electron was found by a search that began in PBEsol, and a hydrogen-like model with a calculated band mass of 0.062 free-electron masses binds it by under 0.01 eV.", "At a charge of +2, it has 4 N at 1.86 Å, where In had 4 N at 2.16 Å.", "By these energies the crystal can't form from N₂ at 1000 K and 1 bar (−1.03 eV for N), so the growth that needs the least of that gas is taken, whether or not it is the best.", "With the Fermi level less than 0.41 eV above the valence-band top its energy is below zero, so it would form until it had pushed the Fermi level back.", "The chemical potentials rest on energies at 0 K in r²SCAN, by our DFT code, of the elements, the host and any competing phases, each relaxed within its symmetry and searched for lower magnetic states in small cells. Those phases were picked from lists of known and predicted crystals by earlier calculations and learned potentials' estimates, so one may have been missed. Unmeasured cells that seem to be only the host with a little of the guest weren't counted."], "on HSE06": ["Our DFT code then relaxed the perfect cell and two of the defect's structures in HSE06, on the same lattice. The perfect cell's atoms hardly moved. The valence-band top and the gap of 0.68 eV are HSE06's by our DFT code for the crystal's own cell, whose atoms were relaxed likewise, but on a k-mesh and with its symmetry kept. That hardly changed the gap.", "At each structure's end our DFT code searched for a lower electronic state, with the net spin free. The atoms were held in that search, so it can miss a state that is lower only once they have moved. For the states that count it found none more than 0.03 eV lower.", "With r²SCAN, VASP also relaxed the states that are stable or nearly so in a larger supercell, of 140 atoms whose images lie 13.6 Å apart, and corrected them likewise. That changed their energies by −0.17 eV at +2. In that cell they and the perfect crystal were last relaxed with four k-points in place of one, which by itself changed their energies by up to 0.01 eV. HSE06 wasn't run in that cell, and its energies at those charges are given the same changes. Any other charge takes the change of the nearest one that was repeated.", "As the Fermi level rises through the gap, the defect's charge goes from +2 to +1, then 0. (+2/+1) is shallow: no deeper state of its electron was found, and a hydrogen-like model with a calculated band mass of 0.062 free-electron masses binds it by roughly 0.021 eV. (+1/0) is shallow: no deeper state of its electron was found, and a hydrogen-like model with a calculated band mass of 0.062 free-electron masses binds it by under 0.01 eV. No negative state was found to be stable in the gap.", "Counting from the valence-band top, the study from r²SCAN's energies, in the same gap, has (+2/+1) shallow, about 0.021 eV from the conduction-band bottom by a hydrogen-like model; (+1/0) shallow, under 0.01 eV from the conduction-band bottom by a hydrogen-like model.", "At a charge of +2, it has 4 N at 1.86 Å, where In had 4 N at 2.16 Å.", "In HSE06 some of the charge is in a band at a charge of +1, so that state is left out.", "The defect's own relaxation in HSE06 gained 0.00 eV at +2.", "These further numbers aren't settled. A state at a charge of +1 isn't counted, since some of the charge is in a band. If it is counted, then by HSE06's own states, at +2 and +1, (+2/+1) lies 0.69 eV inside the conduction band. The energy of so spread an electron depends on the cell. At its one k-point, the perfect crystal's lowest empty level lies 1.30 eV above the conduction-band bottom, and the electron gains up to 0.12 eV by exchange with itself.", "A shallow level's depth isn't the hybrid's own, since the model takes the mass and permittivity that the study in r²SCAN used."], "on DD-RSH-CAM": ["Our DFT code then relaxed the perfect cell and two of the defect's structures in DD-RSH-CAM, on the same lattice. The perfect cell's atoms hardly moved. The valence-band top and the gap of 0.68 eV are DD-RSH-CAM's by our DFT code for the crystal's own cell, whose atoms were relaxed likewise, but on a k-mesh and with its symmetry kept. That hardly changed the gap. DD-RSH-CAM's share of exact exchange falls from 100% at short range to 14% at long range, which is the inverse of the crystal's electronic permittivity, and is half way between at 0.4 Å.", "At each structure's end our DFT code searched for a lower electronic state, with the net spin free. The atoms were held in that search, so it can miss a state that is lower only once they have moved. For the states that count it found none more than 0.03 eV lower.", "With r²SCAN, VASP also relaxed the states that are stable or nearly so in a larger supercell, of 140 atoms whose images lie 13.6 Å apart, and corrected them likewise. That changed their energies by −0.17 eV at +2. In that cell they and the perfect crystal were last relaxed with four k-points in place of one, which by itself changed their energies by up to 0.01 eV. DD-RSH-CAM wasn't run in that cell, and its energies at those charges are given the same changes. Any other charge takes the change of the nearest one that was repeated.", "As the Fermi level rises through the gap, the defect's charge goes from +2 to +1, then 0. (+2/+1) is shallow: no deeper state of its electron was found, and a hydrogen-like model with a calculated band mass of 0.062 free-electron masses binds it by roughly 0.021 eV. (+1/0) is shallow: no deeper state of its electron was found, and a hydrogen-like model with a calculated band mass of 0.062 free-electron masses binds it by under 0.01 eV. No negative state was found to be stable in the gap.", "Counting from the valence-band top, the study from r²SCAN's energies, in HSE06's gap of 0.7 eV, has (+2/+1) shallow, about 0.021 eV from the conduction-band bottom by a hydrogen-like model; (+1/0) shallow, under 0.01 eV from the conduction-band bottom by a hydrogen-like model.", "At a charge of +2, it has 4 N at 1.85 Å, where In had 4 N at 2.16 Å.", "In DD-RSH-CAM some of the charge is in a band at a charge of +1, so that state is left out.", "The defect's own relaxation in DD-RSH-CAM gained 0.01 eV at +2.", "These further numbers aren't settled. A state at a charge of +1 isn't counted, since some of the charge is in a band. If it is counted, then by DD-RSH-CAM's own states, at +2 and +1, (+2/+1) lies 0.74 eV inside the conduction band. The energy of so spread an electron depends on the cell. At its one k-point, the perfect crystal's lowest empty level lies 1.47 eV above the conduction-band bottom, and the electron gains up to 0.24 eV by exchange with itself.", "A shallow level's depth isn't the hybrid's own, since the model takes the mass and permittivity that the study in r²SCAN used."]}, "run_times": ["HSE06 single point, with a search for lower states, in our DFT code (72 atoms): 283 s on 8 vCPUs (AMD EPYC).", "HSE06 relaxation, with a search for lower states, in our DFT code, 3 runs (72 atoms): 118 to 505 s each on 8 vCPUs (AMD EPYC).", "HSE06 band edges of the host in our DFT code (4 atoms): 7 s on 16 vCPUs (AMD EPYC).", "HSE06 relaxation of the host's own cell in our DFT code (4 atoms): 11 s on 8 vCPUs (AMD EPYC).", "DD-RSH-CAM single point, with a search for lower states, in our DFT code (72 atoms): 389 s on 8 vCPUs (AMD EPYC).", "DD-RSH-CAM relaxation, with a search for lower states, in our DFT code, 3 runs (72 atoms): 257 to 699 s each on 8 vCPUs (AMD EPYC).", "DD-RSH-CAM band edges of the host in our DFT code, 2 runs (4 atoms): 10 to 19 s each on 16 vCPUs (AMD EPYC, Intel Xeon).", "DD-RSH-CAM relaxation of the host's own cell in our DFT code (4 atoms): 12 s on 8 vCPUs (AMD EPYC).", "HSE06 single point of a reference in our DFT code, 2 runs (1 to 2 atoms): 24 to 65 s each on 8 vCPUs (AMD EPYC).", "r²SCAN single point, with a search for lower states, in our DFT code, 2 runs (72 atoms): 39 to 44 s each on 8 vCPUs (AMD EPYC).", "r²SCAN single point of a reference in our DFT code, 2 runs (1 to 2 atoms): 5 to 7 s each on 8 vCPUs (AMD EPYC)."]}